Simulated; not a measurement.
{"formula": "GaAl3P4", "space_group": "P-43m", "property": "a dopant's or impurity's charge states, levels and formation energy", "of": {"defect": "Li on Al's site"}, "series": ["Guests on Al's site in GaAl3P4 (P-43m)", "Li on Al's site in different crystals"], "results": {"r²SCAN": {"method": {"name": "r²SCAN supercell at one k-point, searched from several starting structures in PBEsol, corrected for its size, and set against HSE06's band edges, with the energies of the states that are stable or nearly so from a larger supercell of 96 atoms", "program": "VASP 6.6.1 for the supercells and the alignment of the band edges, and our DFT code for the host's permittivities, gap in HSE06 and competing phases, with our own scripts for the search, the relaxations and the size correction", "known_error": "As it's run here, against 16 measured levels of s and p elements on a site (12 in Si or Ge), this method was 0.09 eV off on average, or 7% of the gap (34% at worst), where guessing mid-gap is 31% off. That passed our mark. It gave no value for 2 more. The tests of the method as it's run here weren't blind: the calculation, and our rules for which values count, were refined after results on those cases had been seen, though nothing was fitted to them. Localised holes have come out as much as 0.8 eV too deep, which for Zn in Ga₂O₃ was 108% of the measured depth. Formation energies were checked only for 8 interstitial 3d metals in Si, and were 0.43 eV (16%) from measured ones on average, and mostly too low.", "formation_energies": "They are VASP's, all lowered by 0.03 eV, which is our DFT code's difference from it on single points at a charge of −2, each with its own elements. That is because VASP's PAW files here are lighter."}, "values": {"host_band_gap_in_HSE06_eV": 2.31, "stable_charges": null, "transition_levels": [{"charges": "0/-1", "above_valence_band_eV": null, "below_conduction_band_eV": null}, {"charges": "-1/-2", "rests_on": "the carrier's orbital in the distorted cell without it, which avoids self-interaction", "above_valence_band_eV": 1.0, "below_conduction_band_eV": 1.31, "kind": "hole localised at the defect"}], "formation_energy_with_fermi_level_at_valence_band_top_eV": {"0": null, "-1": 3.32, "-2": 4.32}, "formation_energy_with_fermi_level_in_mid_gap_eV": 2.01, "growth_for_these_energies": {"favours_the_defect": "most", "chemical_potentials_from_elements_at_0_K_eV": {"Li": -1.19, "Al": -1.38}, "in_equilibrium_with": ["solid LiP₂ (structure by analogy)", "solid AlP from the Materials Project", "solid Li₃AlP₂ from our own calculations"]}, "unpaired_electrons": {"-1": 1, "-2": 0}}, "bader_charges": {"method": "Bader's partition of r²SCAN's density in our DFT code, on VASP's structures and spins, in units of e. They are usually much smaller than formal charges.", "by_the_cell's_charge": {"+4": {"guest": 0.87, "atom_that_it_replaces": 2.21, "nearest_neighbours": [{"element": "Ga", "count": 1, "mean_charge": 0.88, "in_the_perfect_crystal": 0.93}, {"element": "Al", "count": 2, "mean_charge": 2.19, "in_the_perfect_crystal": 2.21}, {"element": "P", "count": 7, "mean_charge": -1.31, "in_the_perfect_crystal": -1.89}]}, "−2": {"guest": 0.85, "atom_that_it_replaces": 2.21, "nearest_neighbours": [{"element": "P", "count": 4, "mean_charge": -1.8, "in_the_perfect_crystal": -1.89}]}}}, "second_code": {"method": "Our DFT code repeated the stable states in r²SCAN as single points on VASP's structures and spins, with its own PAW files and its own energies of the elements. It then searched each for a lower electronic state, with the spin free and the atoms held. The structures, the band edges, any change in a larger supercell and any hydrogen-like estimate are taken from the first calculation, so those aren't checked. For a localised carrier only the closed shell at its structure was repeated, since its energy is taken from that.", "levels_above_valence_band": {"(−1/−2)": {"VASP_eV": 1.0, "dft_eV": 0.98, "difference_as_percent_of_the_gap": -0.7}}, "formation_energy_from_the_elements_in_mid_gap": {"VASP_eV": 2.23, "dft_eV": 2.2, "difference_as_percent": -1.3}, "search_by_charge": {"+4": "It found no state more than 0.05 eV lower.", "−2": "It found no state more than 0.05 eV lower."}}}, "HSE06": {"method": {"name": "HSE06 supercell at one k-point, with the atoms relaxed from where r²SCAN left them after a search in PBEsol, and also from where the other hybrid did, and from its own state with a further hole, and corrected for its size, with r²SCAN's changes of energy in a larger supercell of 96 atoms", "program": "Our DFT code, after the semilocal runs in VASP 6.6.1, with our own scripts for the search, the relaxations and the size correction", "known_error": "As it's run here, against 18 measured levels of s and p elements on a site (13 in Si or Ge), this method was 0.08 eV off on average, or 9% of the gap (36% at worst), and mostly too high, where guessing mid-gap is 32% off. That passed our mark. The tests of the method as it's run here weren't blind: the calculation, and our rules for which values count, were refined after results on those cases had been seen, though nothing was fitted to them. It usually binds a localised hole less deeply than the study in r²SCAN does."}, "values": {"host_band_gap_eV": 2.31, "stable_charges": null, "transition_levels": [{"charges": "+4/0", "above_valence_band_eV": null, "below_conduction_band_eV": null}, {"charges": "0/-1", "above_valence_band_eV": 0.34, "below_conduction_band_eV": 1.96}, {"charges": "-1/-2", "above_valence_band_eV": 0.83, "below_conduction_band_eV": 1.48}]}}, "DD-RSH-CAM": {"method": {"name": "DD-RSH-CAM supercell at one k-point, with the atoms relaxed from where r²SCAN left them after a search in PBEsol, and also from where the other hybrid did, and from its own state with a further hole, and corrected for its size, with r²SCAN's changes of energy in a larger supercell of 96 atoms", "program": "Our DFT code, after the semilocal runs in VASP 6.6.1, with our own scripts for the search, the relaxations and the size correction", "known_error": "As it's run here, against 16 measured levels of s and p elements on a site (13 in Si or Ge), this method was 0.10 eV off on average, or 10% of the gap (42% at worst), and mostly too high, where guessing mid-gap is 31% off. That passed our mark. It gave no value for 2 more. The tests of the method as it's run here weren't blind: the calculation, and our rules for which values count, were refined after results on those cases had been seen, though nothing was fitted to them. Localised holes have come out over 1 eV too deep, which for Li in MgO is over 150% of the measured depth."}, "values": {"host_band_gap_eV": 2.46, "stable_charges": null, "transition_levels": [{"charges": "+4/0", "above_valence_band_eV": null, "below_conduction_band_eV": null}, {"charges": "0/-1", "above_valence_band_eV": 0.46, "below_conduction_band_eV": 2.0}, {"charges": "-1/-2", "above_valence_band_eV": 0.94, "below_conduction_band_eV": 1.52}], "capture_of_a_carrier": {"charge_before": -1, "captures": "electron", "zero_phonon_line_eV": 1.52, "relaxation_energy_eV": 0.41, "mean_phonon_energy_meV": 37, "huang_rhys_factor": 11.1, "classical_barrier_to_nonradiative_capture_eV": 0.75, "emission_peak_if_radiative_eV": 1.11, "emission_width_at_300_K_eV": 0.37}}}}, "formation_energy_from_the_elements_in_mid_gap": {"about": "The guest comes from its element at 0 K, and any atom that it replaces returns to its own, so no compound limits their chemical potentials. The Fermi level is in the middle of HSE06's gap, and each method has its own lowest charge there. The elements have r²SCAN's structures and magnetic orders in each method, but for weak moments and moves worth under 0.05 eV, and any change that r²SCAN found in a larger supercell is added in each, unless the notes on HSE06 say otherwise. Unless it's noted otherwise, the r²SCAN and rev-vdW-DF2 values are VASP's, shifted by our DFT code's difference from it on single points in r²SCAN. The HSE06 value comes from the same code and supercells as its levels, with no dispersion forces. The rev-vdW-DF2 value comes from single points in VASP on r²SCAN's structures and spins, at each charge within 0.5 eV of the lowest in r²SCAN. HSE06's and rev-vdW-DF2's formation energies haven't been checked against measurements.", "r²SCAN": {"program": "VASP, shifted towards our DFT code", "charge": -2, "energy_eV": 2.2}, "HSE06": {"no_value": "It isn't settled in this method."}, "rev-vdW-DF2": {"program": "VASP, shifted towards our DFT code", "charge": -2, "energy_eV": 1.98}, "agreement": {"on_the_sign": "they agree", "spread_eV": 0.22, "spread_as_percent_of_the_mean_size": 11}}, "explaining_quantities": {"about": "These are for the first supercell, and the charges that came out stable, except those whose energy is only an estimate. Each functional relaxes from the last one's structure, and stops once it's predicted to gain under 8 meV more (16 in r²SCAN, after its first step), so distances may be a few hundredths of an Å off its own minimum, or still the last one's. One k-point can split bonds that should be equal, by as much as 6% for a soft centre in a narrow gap, and so a splitting of that size doesn't show a real distortion. A guest's move off its site may be false too. Orbitals are Kohn–Sham ones at the supercell's one k-point, which misses the band edges, and count from that functional's own valence-band top with no correction for the cell's charge, so they aren't transition levels. The nearest atoms needn't all be bonded.", "host_band_edges_on_r²SCAN's_structure_with_the_mean_potentials_aligned": {"r²SCAN": {"valence_band_top_eV": 0.0, "conduction_band_bottom_eV": 1.94}, "HSE06": {"valence_band_top_eV": -0.29, "conduction_band_bottom_eV": 2.02}}, "host_static_permittivity_in_r²SCAN_principal_values": [10.0, 10.0, 10.0], "r²SCAN": {"moments_and_shares": "within VASP's atomic spheres", "nearest_atoms_of_the_replaced_atom_Å": {"P": [2.37, 2.37, 2.37, 2.37]}, "by_charge": {"+4": {"is_settled": false, "nearest_atoms_Å": {"Ga": [2.44], "Al": [2.5, 2.52], "P": [2.51, 2.61, 2.67, 2.68, 2.68, 2.7, 2.74]}, "guest_off_its_site_Å": 2.42, "largest_move_of_a_host_atom_Å": 2.28, "the_cell's_moment_μB": 0, "highest_filled_orbital": {"eV": -0.58, "percent_on_the_guest": 0}, "lowest_empty_orbital": {"eV": 1.5, "percent_on_the_guest": 0}}, "-1": {"is_settled": false, "nearest_atoms_Å": {"P": [2.36, 2.37, 2.38, 2.67]}, "guest_off_its_site_Å": 0.07, "largest_move_of_a_host_atom_Å": 0.23, "percent_of_the_trapped_carrier_on_the_guest": 4}, "-2": {"is_settled": false, "nearest_atoms_Å": {"P": [2.38, 2.38, 2.39, 2.39]}, "guest_off_its_site_Å": 0.0, "largest_move_of_a_host_atom_Å": 0.06, "the_cell's_moment_μB": 0, "highest_filled_orbital": {"eV": 0.11, "percent_on_the_guest": 5}, "lowest_empty_orbital": {"eV": 2.5, "percent_on_the_guest": 0}}}}, "HSE06": {"moments_and_shares": "Hirshfeld's and Voronoi's, in our DFT code", "nearest_atoms_of_the_replaced_atom_Å": {"P": [2.37, 2.37, 2.37, 2.37]}, "by_charge": {"+4": {"is_settled": false, "nearest_atoms_Å": {"Ga": [2.45], "Al": [2.51, 2.52], "P": [2.52, 2.6, 2.65, 2.66, 2.68, 2.69, 2.73]}, "guest_off_its_site_Å": 2.41, "largest_move_of_a_host_atom_Å": 2.26, "the_cell's_moment_μB": 0, "highest_filled_orbital": {"eV": -0.63, "percent_on_the_guest": 1}, "lowest_empty_orbital": {"eV": 1.95, "percent_on_the_guest": 0}}, "0": {"is_settled": false, "nearest_atoms_Å": {"P": [2.34, 2.35, 2.62, 2.66]}, "guest_off_its_site_Å": 0.04, "largest_move_of_a_host_atom_Å": 0.26, "the_cell's_moment_μB": 2, "moment_on_the_guest_μB": 0.09, "highest_filled_orbital": {"eV": -0.23, "percent_on_the_guest": 7}, "lowest_empty_orbital": {"eV": 0.65, "percent_on_the_guest": 9}}, "-1": {"is_settled": false, "no_atom_moved_in_this_functional": true, "nearest_atoms_Å": {"P": [2.36, 2.37, 2.38, 2.67]}, "guest_off_its_site_Å": 0.07, "largest_move_of_a_host_atom_Å": 0.23, "the_cell's_moment_μB": 1, "moment_on_the_guest_μB": 0.04, "highest_filled_orbital": {"eV": -0.09, "percent_on_the_guest": 7}, "lowest_empty_orbital": {"eV": 0.75, "percent_on_the_guest": 8}}, "-2": {"is_settled": false, "nearest_atoms_Å": {"P": [2.38, 2.38, 2.38, 2.38]}, "guest_off_its_site_Å": 0.0, "largest_move_of_a_host_atom_Å": 0.07, "the_cell's_moment_μB": 0, "highest_filled_orbital": {"eV": 0.03, "percent_on_the_guest": 7}, "lowest_empty_orbital": {"eV": 2.89, "percent_on_the_guest": 1}}}}, "DD-RSH-CAM": {"moments_and_shares": "Hirshfeld's and Voronoi's, in our DFT code", "nearest_atoms_of_the_replaced_atom_Å": {"P": [2.37, 2.37, 2.37, 2.37]}, "by_charge": {"+4": {"is_settled": false, "nearest_atoms_Å": {"Ga": [2.45], "Al": [2.51, 2.52], "P": [2.53, 2.59, 2.64, 2.65, 2.68, 2.69, 2.72]}, "guest_off_its_site_Å": 2.41, "largest_move_of_a_host_atom_Å": 2.25, "the_cell's_moment_μB": 0, "highest_filled_orbital": {"eV": -0.63, "percent_on_the_guest": 1}, "lowest_empty_orbital": {"eV": 2.12, "percent_on_the_guest": 0}}, "0": {"is_settled": false, "nearest_atoms_Å": {"P": [2.33, 2.35, 2.61, 2.65]}, "guest_off_its_site_Å": 0.04, "largest_move_of_a_host_atom_Å": 0.25, "the_cell's_moment_μB": 2, "moment_on_the_guest_μB": 0.09, "highest_filled_orbital": {"eV": -0.22, "percent_on_the_guest": 8}, "lowest_empty_orbital": {"eV": 0.84, "percent_on_the_guest": 9}}, "-1": {"is_settled": false, "nearest_atoms_Å": {"P": [2.35, 2.36, 2.37, 2.66]}, "guest_off_its_site_Å": 0.05, "largest_move_of_a_host_atom_Å": 0.25, "the_cell's_moment_μB": 1, "moment_on_the_guest_μB": 0.04, "highest_filled_orbital": {"eV": -0.08, "percent_on_the_guest": 8}, "lowest_empty_orbital": {"eV": 1.0, "percent_on_the_guest": 8}}, "-2": {"is_settled": false, "nearest_atoms_Å": {"P": [2.38, 2.38, 2.38, 2.38]}, "guest_off_its_site_Å": 0.0, "largest_move_of_a_host_atom_Å": 0.07, "the_cell's_moment_μB": 0, "highest_filled_orbital": {"eV": 0.04, "percent_on_the_guest": 8}, "lowest_empty_orbital": {"eV": 3.06, "percent_on_the_guest": 1}}}}}, "structure": {"host": {"relaxed_in": "r²SCAN", "relaxed_by": "our DFT code", "cell": {"a": 5.473}, "sites": [["Ga", "1a", 0, 0, 0], ["Al", "3c", 0, 0.5, 0.5], ["P", "4e", 0.2502, 0.2502, 0.2502]], "starting_structure": "an ordered model of a disordered alloy, made by putting other elements into a structure from the Materials Project or the Crystallography Open Database and relaxing it with the learned potential PET-OMat"}, "defect_in_r²SCAN": {"supercell_vectors_Å": [[-5.473, -5.473, 5.473], [-5.473, 5.473, 5.473], [-5.473, 0.0, -10.945]], "the_16_nearest_atoms_from_the_guest_by_charge_Å": {"+4, not settled": [["Ga", -1.36, -1.42, 1.44], ["Al", 1.48, -1.41, -1.43], ["P", -1.41, 1.47, -1.46], ["Al", 1.48, 1.45, 1.42], ["P", -2.61, 0.1, -0.09], ["P", -0.02, 0.1, -2.67], ["P", -0.03, 2.68, -0.09], ["P", 0.03, -2.68, -0.04], ["P", 0.03, 0.06, 2.7], ["P", 2.74, 0.05, -0.03], ["Al", -1.35, -4.02, -1.41], ["Al", -4.03, -1.3, -1.45], ["Ga", 4.07, -1.34, 1.34], ["Al", -4.04, 1.45, 1.31], ["Al", 1.39, -1.34, 4.06], ["Al", 1.38, -4.07, 1.33]], "-1, not settled": [["P", -1.33, -1.43, 1.33], ["P", -1.33, 1.33, -1.44], ["P", 1.46, 1.33, 1.33], ["P", 1.54, -1.54, -1.54], ["Ga", 0.09, 2.67, 2.66], ["Al", -2.66, 2.68, -0.09], ["Al", -2.68, -0.09, 2.67], ["Al", -2.69, -2.76, 0.0], ["Ga", -0.01, -2.76, 2.69], ["Al", -2.69, 0.01, -2.77], ["Ga", 0.01, 2.7, -2.76], ["Al", 2.77, 2.7, -0.01], ["Al", 2.77, 0.0, 2.7], ["Al", 2.81, 0.0, -2.8], ["Al", 2.81, -2.81, -0.01], ["Ga", 0.01, -2.81, -2.81]], "-2, not settled": [["P", 1.37, -1.39, -1.37], ["P", -1.38, 1.37, -1.38], ["P", -1.37, -1.39, 1.37], ["P", 1.38, 1.37, 1.38], ["Ga", -0.03, 2.71, -2.71], ["Ga", 0.03, 2.71, 2.71], ["Al", -2.71, 2.71, -0.04], ["Al", 2.72, -0.05, -2.71], ["Al", -2.71, 0.04, -2.71], ["Al", -2.71, -0.06, 2.72], ["Al", 2.71, 2.72, 0.04], ["Al", 2.71, 0.04, 2.72], ["Al", -2.72, -2.74, 0.05], ["Al", 2.72, -2.73, -0.05], ["Ga", 0.06, -2.74, -2.72], ["Ga", -0.05, -2.74, 2.72]]}}}, "notes": {"on all the methods": ["Charges from +4 to −2 were calculated, in a supercell of 48 atoms whose images lie 9.5 Å apart. There, at one mean-value k-point, away from Γ, VASP relaxed 94 defect structures with PBEsol, and then, with r²SCAN, the best at each charge that the defect held. A relaxation stops, often at its first step in the second functional, once it is predicted to gain under 4 meV more in the first or 8 meV in the second (16 after its first step), and that gain is counted. One that runs out of steps may have up to 50 meV left. The size correction (after Kumagai and Oba) uses a static permittivity of 10.0. Of the structures in PBEsol, 56 began from random distortions, at charges of +4, +3, +1, 0, −1 and −2, and 14 of these came to no usable end. Where PBEsol left other forms near the best there, the lowest few were relaxed in r²SCAN too. Last, six in PBEsol began from the best structure of a nearby charge. That stage found no clearly lower state that is counted.", "At a charge of +4 it has moved so far that it is really an interstitial beside a vacancy.", "This Li has no valence electron left to give once the defect's charge is −2, so at +4 the further holes are on the host's atoms.", "Only the nearest neighbours are listed, so longer bonds may be left out.", "Every value leaves out spin–orbit coupling, which in r²SCAN narrows the host's gap by 0.02 eV (1%).", "The host was relaxed with its symmetry kept. On a coarser k-mesh that both codes took, VASP's gap with the supercell's PAW files differs from our DFT code's in HSE06 by +0.003 eV (+0.1%), and in DD-RSH-CAM by +0.009 eV (+0.4%).", "DD-RSH-CAM's share of exact exchange comes from the electronic permittivity in r²SCAN, and wasn't made self-consistent. Fitted to the screening in the random-phase approximation on r²SCAN's bands, its inverse range is 1.24 Å⁻¹.", "The search can still miss a lower structure. In 91 settled defects of a random sample, twelve further random starting structures at each charge that they held lowered the least energy at some Fermi level by over 0.1 eV in 11, in r²SCAN's first supercell. The median of those falls was 0.4 eV (17% of the gap), and the largest 1.9 eV. Counting unstable charges too, 27 of 424 states fell by over 0.1 eV. This record's values include no such further random structures.", "To scale any error here, 0.1 eV is 4.3% of this crystal's gap in HSE06. The tests and other runs of ours that the methods' notes cite mostly used earlier builds of the programs."], "on r²SCAN": ["Aligned by the mean electrostatic potential, HSE06's valence-band top lies 0.29 eV below r²SCAN's, and its conduction-band bottom 0.08 eV above r²SCAN's, whose gap is 1.94 eV with the supercell's settings. Unless it is said below, a deep level stays put while those edges move, so its depth changes by that edge's shift.", "With r²SCAN, VASP also relaxed the states that are stable or nearly so in a larger supercell, of 96 atoms whose images lie 13.4 Å apart, and corrected them likewise. That changed their energies by +0.13 eV at +4, −0.01 eV at +3, −0.33 eV at +2, −0.21 eV at +1, −0.04 eV at −1 with the hole trapped and +0.01 eV at −2. One more state was run in that cell, but at a charge of 0, a carrier that was held in the first cell didn't stay localised there by our test, which can be too strict, so its energy is less sure. One more state was run in that cell, but at a charge of −1 in a form that isn't r²SCAN's stable one, a carrier that was held in the first cell didn't stay localised there by our test, which can be too strict, so its energy is less sure. The results include those changes, while the structures and the relaxation that follows a capture are the first cell's. Any other charge takes the change of the nearest one that was repeated without a trapped carrier. Counting from the valence-band top, the first cell alone gave (+4/0) at 0.23 eV; (0/−1) unsettled at 0.43 eV; (−1/−2) at 0.95 eV.", "At the level (−1/−2) the hole is localised on a single P (one with 2 Al, 1 Ga and 1 Li neighbours). Its energy is taken from the orbital that it empties, in the distorted cell with that orbital filled, since r²SCAN would spread it out, and moves with the valence-band top from r²SCAN to HSE06.", "At a charge of −2, it has 4 P at 2.39 Å, where Al had 4 P at 2.37 Å. At a charge of +4, it has 1 Ga at 2.44 Å, 2 Al at 2.51 Å and 7 P at 2.51 to 2.74 Å, where Al had 4 P at 2.37 Å, and lies 2.4 Å off the site, and one P atom has moved 2.3 Å towards the defect's site, and two P have formed a bond of 2.29 Å. At a charge of −1 the defect has the localised hole. 54% of its orbital is on one P. The P's bond to Ga, of 2.32 Å, lengthens by 0.04 Å, its 2 bonds to Al, of 2.32 Å, lengthen by 0.04 Å, and its bond to Li, of 2.38 Å, lengthens by 0.28 Å. The P moves 0.23 Å relative to those neighbours.", "At a charge of +2 it or the atoms near it can rearrange, but the best such structure that was found misses being stable by 0.25 eV where it comes nearest: it has 1 Ga at 2.46 Å, 7 P at 2.47 to 2.71 Å and 2 Al at 2.52 Å, where Al had 4 P at 2.37 Å, and lies 2.5 Å off the site, and one P atom has moved 2.4 Å towards the defect's site, and two P have formed a bond of 2.29 Å.", "These energies put the crystal 3 meV per atom above its competing phases of other formulas, which is within the functional's error, so it is taken as level with them, which narrows the chemical potentials' range or fixes them.", "The following capture's numbers are only for information, and aren't settled, since the carrier is loosely trapped, and in an earlier test in GaN such a one's emission came out 0.8 eV too low, or 23% of its gap. At a charge of −1 the defect can capture an electron from the conduction-band bottom, which frees 1.31 eV. The atoms then move, by 1.8 amu^½ Å in mass-weighted distance, and give 0.35 eV to phonons, so the emission peaks at 0.95 eV. Of that relaxation, 0.07 eV is the correction for the cell's size, mostly for the ions' polarisation beyond it. The motion and its forces are only those within the cell. By the forces that set off that motion, the phonons' mean energy is 38 meV, and so the Huang–Rhys factor is 9.3. That makes the band 0.27 eV wide at half its height in the cold, and 0.35 eV at 300 K. The two states' parabolas cross 0.64 eV up, which is the classical barrier to capture without light. Any error in HSE06's gap passes into these energies.", "These further numbers aren't settled. States at a charge of +1 and 0 aren't counted, since this method can't put a further, loosely held hole on the same footing as the trapped first one. If they are counted, then by r²SCAN's own states, at +4, +3, +2, +1, 0, −1 and −2, without the trapped one, the metastable (+2/+1) lies 0.08 eV above the valence-band top, (+4/0) lies 0.14 eV above the valence-band top and (0/−1) lies 0.75 eV above the valence-band top. A carrier in a wide orbital is counted from its band edge there, and moves with it from r²SCAN to HSE06. The energy of so spread a hole depends on the cell. At its one k-point, the perfect crystal's highest filled level lies 0.48 eV below the valence-band top.", "Whether a charge more positive than 0 is stable isn't known, since that turns on an energy that this method can't give.", "These numbers aren't settled, and are only for information. The charges that came out stable are +4, −1 and −2. With the Fermi level at the valence-band top, the formation energy came out at 2.14 eV at a charge of +4, 2.67 eV at +3, 2.87 eV at +2 and 3.20 eV or less at 0. A bound isn't a run's energy, but that of the next charge with a weakly bound carrier added. Counted from the valence-band top, the runs put the level (+4/−1) at 0.23 eV.", "With the Fermi level less than 0.15 eV below the conduction-band bottom its energy is below zero, so it would form until it had pushed the Fermi level back.", "In GaN, two holes that spread as far over their neighbours as this one still came out about 0.2 eV too deep, or 6% of its gap, in the larger supercell.", "The chemical potentials rest on energies at 0 K in r²SCAN, by our DFT code, of the elements, the host and any competing phases, each relaxed within its symmetry and searched for lower magnetic states in small cells. Those phases were picked from lists of known and predicted crystals by earlier calculations and learned potentials' estimates, so one may have been missed. Unmeasured cells that seem to be only the host with a little of the guest weren't counted.", "The potentials depend on a compound of which our lists have no measured structure. If it isn't really so stable, the defect would usually cost less."], "on HSE06": ["Our DFT code then relaxed the perfect cell and ten of the defect's structures in HSE06, on the same lattice. The perfect cell's atoms hardly moved. The valence-band top and the gap of 2.31 eV are HSE06's by our DFT code for the crystal's own cell, whose atoms were relaxed likewise, but on a k-mesh and with its symmetry kept. That hardly changed the gap.", "At each structure's end our DFT code searched for a lower electronic state, with the net spin free. The atoms were held in that search, so it can miss a state that is lower only once they have moved. For the states that count it found none more than 0.03 eV lower.", "At a charge of +2 the defect was also relaxed from the structure and spin that it first had in DD-RSH-CAM, which gave no clearly lower state that it holds tightly. At a charge of 0 the defect was also relaxed from this hybrid's state at a charge of −1, with a further hole put on another P nearby, which gave the state that counts, whose gain on relaxing is from there. It takes the larger supercell's change at −1, whatever is said of its own charge.", "With r²SCAN, VASP also relaxed the states that are stable or nearly so in a larger supercell, of 96 atoms whose images lie 13.4 Å apart, and corrected them likewise. That changed their energies by +0.13 eV at +4, −0.01 eV at +3, −0.33 eV at +2, −0.21 eV at +1, −0.04 eV at −1 and +0.01 eV at −2. One more state was run in that cell, but at a charge of 0, a carrier that was held in the first cell didn't stay localised there by our test, which can be too strict, so its energy is less sure. One more state was run in that cell, but at a charge of −1 in a form that isn't r²SCAN's stable one, a carrier that was held in the first cell didn't stay localised there by our test, which can be too strict, so its energy is less sure. HSE06 wasn't run in that cell, and its energies at those charges are given the same changes. Any other charge takes the change of the nearest one that was repeated without a trapped carrier. Where its own hole is spread and not trapped, that state takes the change of the one without it.", "As the Fermi level rises through the gap, the defect's charge seems to go from +4 to 0, then −1, then −2. (+4/0) isn't settled: at a charge of +1, no state was found that holds its electron, but with a calculated band mass of 1.1 free-electron masses that would be bound too tightly for a hydrogen-like model.", "Counting from the valence-band top, the study from r²SCAN's energies, in the same gap, has (+4/−1) unsettled at 0.24 eV; (−1/−2) at 1.00 eV. That study's energy at a charge of −1 isn't plain r²SCAN's, whose self-interaction tends to spread a carrier. The trapped hole's energy is taken from its orbital, as calculated in the same structure without that carrier. Not all of that study's levels are settled.", "At a charge of −2, it has 4 P at 2.38 Å, where Al had 4 P at 2.37 Å. At a charge of −1, with one unpaired electron and 55% of the atoms' spin on one P, it has 4 P at 2.36 to 2.67 Å, where Al had 4 P at 2.37 Å. At a charge of 0, with two unpaired electrons and 56% of the atoms' spin on two P, it has 4 P at 2.34 to 2.66 Å, where Al had 4 P at 2.37 Å. At a charge of +4, it has 1 Ga at 2.45 Å, 2 Al at 2.51 Å and 7 P at 2.52 to 2.73 Å, where Al had 4 P at 2.37 Å, and lies 2.4 Å off the site, and one P atom has moved 2.3 Å towards the defect's site, and two P have formed a bond of 2.28 Å.", "At a charge of +2 it can rearrange, but the best such structure that was found misses being stable by 0.08 eV where it comes nearest: it has 1 Ga at 2.45 Å, 7 P at 2.50 to 2.71 Å and 2 Al at 2.51 Å, where Al had 4 P at 2.37 Å, and lies 2.5 Å off the site, and one P atom has moved 2.3 Å towards the defect's site, and two P have formed a bond of 2.28 Å.", "The defect's own relaxation in HSE06 gained 0.01 eV at +4, 0.01 eV at +3, 0.05 eV at +2, 0.45 eV at 0, 0.00 eV at −1 and 0.00 eV at −2. With self-interaction taken out, the study in r²SCAN traps a hole 1.00 eV from the valence-band top, at a charge of −1. Methods can differ by half an eV or more on such a carrier, even on one structure.", "Of that relaxation, 0.06 eV is the correction for the cell's size, mostly for the ions' polarisation beyond it. The motion and its forces are only those within the cell. By the forces that set off that motion, the phonons' mean energy is 37 meV, and so the Huang–Rhys factor is 9.7. That makes the band 0.27 eV wide at half its height in the cold, and 0.35 eV at 300 K. The two states' parabolas cross 0.87 eV up, which is the classical barrier to capture without light. Any error in HSE06's gap passes into these energies. Stiff modes rule the phonons' mean energy, so the Huang–Rhys factor is a lower bound. This hybrid's light, as it's calculated here, wasn't checked against measurement. In r²SCAN a carrier at a charge of −1 didn't stay localised in the larger supercell. The hybrid wasn't run there, so the first cell's small size may be what holds its own, and this capture's numbers are less sure.", "These further numbers aren't settled. A state at a charge of +1 isn't counted, since a carrier is held only weakly or loosely, and a distortion that wasn't calculated might trap it. If it is counted, then by HSE06's own states, at +4, +3, +2, +1, 0, −1 and −2, (+4/0) lies 0.27 eV above the valence-band top, the metastable (+2/+1) lies 0.33 eV above the valence-band top and the uncounted state at a charge of +1 misses being stable by 0.15 eV.", "The search can miss holes that are trapped on separate anions, and the hybrid was given a further start for them only where its notes say so, on one choice of atoms. So a state with several holes may lie lower than any here, by some tenths of an eV or more, which would move or add levels on the valence band's side.", "A further hole began with its spin parallel to the others. "], "on DD-RSH-CAM": ["Our DFT code then relaxed the perfect cell and ten of the defect's structures in DD-RSH-CAM, on the same lattice. The perfect cell's atoms moved by up to 0.01 Å, which gained 0.01 eV, and the defect's structures were given the same moves beforehand. The valence-band top and the gap of 2.46 eV are DD-RSH-CAM's by our DFT code for the crystal's own cell, whose atoms were relaxed likewise, but on a k-mesh and with its symmetry kept. That widened the gap by 0.01 eV. DD-RSH-CAM's share of exact exchange falls from 100% at short range to 13% at long range, which is the inverse of the crystal's electronic permittivity, and is half way between at 0.4 Å.", "At each structure's end our DFT code searched for a lower electronic state, with the net spin free. The atoms were held in that search, so it can miss a state that is lower only once they have moved. For the states that count it found none more than 0.03 eV lower.", "At a charge of +2 the defect was also relaxed from the structure and spin that it first had in HSE06, which gave no clearly lower state that it holds tightly. At a charge of 0 the defect was also relaxed from this hybrid's state at a charge of −1, with a further hole put on another P nearby, which gave the state that counts, whose gain on relaxing is from there. It takes the larger supercell's change at −1, whatever is said of its own charge.", "With r²SCAN, VASP also relaxed the states that are stable or nearly so in a larger supercell, of 96 atoms whose images lie 13.4 Å apart, and corrected them likewise. That changed their energies by +0.13 eV at +4, −0.01 eV at +3, −0.33 eV at +2, −0.21 eV at +1, −0.04 eV at −1 and +0.01 eV at −2. One more state was run in that cell, but at a charge of 0, a carrier that was held in the first cell didn't stay localised there by our test, which can be too strict, so its energy is less sure. One more state was run in that cell, but at a charge of −1 in a form that isn't r²SCAN's stable one, a carrier that was held in the first cell didn't stay localised there by our test, which can be too strict, so its energy is less sure. DD-RSH-CAM wasn't run in that cell, and its energies at those charges are given the same changes. Any other charge takes the change of the nearest one that was repeated without a trapped carrier. Where its own hole is spread and not trapped, that state takes the change of the one without it.", "As the Fermi level rises through the gap, the defect's charge seems to go from +4 to 0, then −1, then −2. (+4/0) isn't settled: at a charge of +1, no state was found that holds its electron, but with a calculated band mass of 1.1 free-electron masses that would be bound too tightly for a hydrogen-like model. The charge of 0 may not be stable at all, since the state at a charge of +1 may lie lower. (0/−1) lies 0.46 eV above the valence-band top and 2.00 eV below the conduction-band bottom. (−1/−2) lies 0.94 eV above the valence-band top and 1.52 eV below the conduction-band bottom.", "Counting from the valence-band top, the study from r²SCAN's energies, in HSE06's gap of 2.3 eV, has (+4/−1) unsettled at 0.24 eV; (−1/−2) at 1.00 eV. That puts (−1/−2) 1.31 eV below HSE06's conduction-band bottom. That study's energy at a charge of −1 isn't plain r²SCAN's, whose self-interaction tends to spread a carrier. The trapped hole's energy is taken from its orbital, as calculated in the same structure without that carrier. Not all of that study's levels are settled.", "At a charge of −2, it has 4 P at 2.38 Å, where Al had 4 P at 2.37 Å. At a charge of −1, with one unpaired electron and 55% of the atoms' spin on one P, it has 4 P at 2.35 to 2.66 Å, where Al had 4 P at 2.37 Å. At a charge of 0, with two unpaired electrons and 55% of the atoms' spin on two P, it has 4 P at 2.33 to 2.65 Å, where Al had 4 P at 2.37 Å. At a charge of +4, it has 1 Ga at 2.45 Å, 2 Al at 2.51 Å and 7 P at 2.53 to 2.72 Å, where Al had 4 P at 2.37 Å, and lies 2.4 Å off the site, and one P atom has moved 2.3 Å towards the defect's site, and two P have formed a bond of 2.28 Å.", "At a charge of +2 it can rearrange, but the best such structure that was found misses being stable by 0.05 eV where it comes nearest: it has 1 Ga at 2.47 Å, 7 P at 2.49 to 2.70 Å and 2 Al at 2.52 Å, where Al had 4 P at 2.37 Å, and lies 2.5 Å off the site, and one P atom has moved 2.3 Å towards the defect's site, and two P have formed a bond of 2.28 Å.", "The defect's own relaxation in DD-RSH-CAM gained 0.01 eV at +4, 0.01 eV at +3, 0.02 eV at +2, 0.47 eV at 0, 0.01 eV at −1 and 0.01 eV at −2. With self-interaction taken out, the study in r²SCAN traps a hole 1.00 eV from the valence-band top, at a charge of −1. Methods can differ by half an eV or more on such a carrier, even on one structure.", "At a charge of −1 the defect can capture an electron from the conduction-band bottom, which frees 1.52 eV. The atoms then move, by 2.1 amu^½ Å in mass-weighted distance, and give 0.41 eV to phonons, so the emission peaks at 1.11 eV. Of that relaxation, 0.07 eV is the correction for the cell's size, mostly for the ions' polarisation beyond it. The motion and its forces are only those within the cell. By the forces that set off that motion, the phonons' mean energy is 37 meV, and so the Huang–Rhys factor is 11. That makes the band 0.29 eV wide at half its height in the cold, and 0.37 eV at 300 K. The two states' parabolas cross 0.75 eV up, which is the classical barrier to capture without light. Any error in DD-RSH-CAM's gap passes into these energies. Stiff modes rule the phonons' mean energy, so the Huang–Rhys factor is a lower bound. This hybrid's light, as it's calculated here, wasn't checked against measurement. In r²SCAN a carrier at a charge of −1 didn't stay localised in the larger supercell. The hybrid wasn't run there, so the first cell's small size may be what holds its own, and this capture's numbers are less sure.", "These further numbers aren't settled. A state at a charge of +1 isn't counted, since a carrier is held only weakly or loosely, and a distortion that wasn't calculated might trap it. If it is counted, then by DD-RSH-CAM's own states, at +4, +3, +2, +1, 0, −1 and −2, (+4/0) lies 0.37 eV above the valence-band top, the metastable (+2/+1) lies 0.44 eV above the valence-band top and the uncounted state at a charge of +1 misses being stable by 0.13 eV.", "The search can miss holes that are trapped on separate anions, and the hybrid was given a further start for them only where its notes say so, on one choice of atoms. So a state with several holes may lie lower than any here, by some tenths of an eV or more, which would move or add levels on the valence band's side.", "A further hole began with its spin parallel to the others. "]}, "run_times": ["HSE06 single point, with a search for lower states, in our DFT code, 2 runs (48 atoms): 61 to 67 s each on 8 vCPUs (AMD EPYC, Intel Xeon).", "HSE06 relaxation, with a search for lower states, in our DFT code, 11 runs (48 atoms): 26 to 536 s each on 8 vCPUs (AMD EPYC, Intel Xeon).", "HSE06 band edges of the host in our DFT code (8 atoms): 6 s on 16 vCPUs (AMD EPYC).", "HSE06 relaxation of the host's own cell in our DFT code (8 atoms): 13 s on 8 vCPUs (AMD EPYC).", "HSE06 band edges of the host in our DFT code (8 atoms): 11 s on 8 vCPUs (AMD EPYC).", "DD-RSH-CAM single point, with a search for lower states, in our DFT code, 2 runs (48 atoms): 70 to 75 s each on 8 vCPUs (AMD EPYC).", "DD-RSH-CAM relaxation, with a search for lower states, in our DFT code, 11 runs (48 atoms): 40 to 614 s each on 8 vCPUs (AMD EPYC, Intel Xeon).", "DD-RSH-CAM band edges of the host in our DFT code (8 atoms): 5 s on 16 vCPUs (AMD EPYC).", "DD-RSH-CAM relaxation of the host's own cell in our DFT code (8 atoms): 17 s on 8 vCPUs (AMD EPYC).", "DD-RSH-CAM band edges of the host in our DFT code (8 atoms): 25 s on 8 vCPUs (Intel Xeon).", "HSE06 single point of a reference in our DFT code, 2 runs (1 atoms): 7 to 11 s each on 8 vCPUs (AMD EPYC).", "r²SCAN single point, with a search for lower states, in our DFT code, 4 runs (48 atoms): 26 to 68 s each on 8 vCPUs (AMD EPYC, Intel Xeon).", "r²SCAN single point of a reference in our DFT code, 2 runs (1 atoms): 4 to 7 s each on 8 vCPUs (AMD EPYC, Intel Xeon)."]}